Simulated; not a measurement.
{"formula": "Sr4O(SeO3)Se2", "space_group": "Pm", "property": "second-order optical susceptibility", "method": {"name": "r²SCAN perturbation theory to third order, for the electrons at low frequency with the ions held", "program": "The DFT code, with our own scripts for the figures over directions", "known_error": "In our tests on 17 crystals with gaps over 1.5 eV in r²SCAN, a main entry was typically 15% from the one measured with infrared light and at worst 3 times it, in NaNO₂, and small entries were far rougher."}, "notes": ["The response has local fields but no excitons, and keeps r²SCAN's own gap, which is about 2.9 eV on its k-mesh, though a mesh can miss the band edges.", "d is half of χ⁽²⁾, in Voigt's notation with x along a, y along b and z normal to both. Symmetry, and Kleinman's at low frequency, gives the entries that aren't listed, and all change sign in the inverted crystal.", "A powder's d is Kurtz and Perry's root mean square over orientations, which ignores phase matching. The largest d is a size, without its sign.", "The remaining notes are on the crystal's structure and ground state.", "The gap in r²SCAN is typically 20 to 30% too narrow, by our tests."], "structure": {"cell": {"a": 4.202, "b": 9.215, "c": 6.625, "beta": 108.35}, "sites": [["Sr", "1a", 0, 0, 0], ["Sr", "1b", 0.0506, 0.5, 0.0975], ["Sr", "2c", 0.7482, 0.2758, 0.4988], ["O", "1a", 0.8819, 0, 0.5886], ["O", "1b", 0.6701, 0.5, 0.332], ["O", "2c", 0.1809, 0.1422, 0.3557], ["Se", "1a", 0.2561, 0, 0.5379], ["Se", "2c", 0.4516, 0.2586, 0.8931]], "relaxed_in": "r²SCAN", "starting_structure": "a calculated one from the Alexandria database"}, "values": {"powder_d_pm_per_V": 4.52, "largest_d_with_pump_and_harmonic_polarised_alike_pm_per_V": 7.97, "light_polarised_for_that_d": "at θ = 51° from z and φ = 87° from x", "d_pm_per_V": {"d32": 6.33, "d33": 2.94, "d11": 0.61, "d31": -0.46, "d12": 0.45, "d13": 0.28}, "refractive_indices_for_light_polarised": {"at θ = 19° from z and φ = 0° from x": 2.009, "at θ = 71° from z and φ = 180° from x": 2.049, "along b": 2.076}, "miller_ratio_pm_per_V": 0.14}, "ground_state": {"method": "r²SCAN", "program": "dft", "energy_above_hull_meV_per_atom": 116, "magnetic_order": "none"}, "notes_on_the_results": {"notes": ["Miller's ratio is the powder's d over the cube of the mean linear susceptibility. The run bounds its own numerical error at 0.02 pm/V in an entry of d."]}, "run_times": {"this_property": ["r²SCAN DFPT Raman tensors and χ⁽²⁾ with their ground state (11 atoms, 72 k-points, further k-points of its own for the field's response): 2.5 min on 16 vCPUs (Intel Xeon)."]}}